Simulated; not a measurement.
{"material": "perovskite SrTiO₃, as a (001) film at +0.5% biaxial strain", "wanted": "its permittivity, soft modes and gap, as a capacitor's dielectric", "series": ["perovskite SrTiO₃, as a (001) film under biaxial strain: the strain changes", "perovskite SrTiO₃, as a (hkl) film at +0.5% biaxial strain: the film's plane changes"], "method": "Plane-wave PAW DFT in VASP 6.6.1 (a patched build, r10), at 0 K and without spin, in a neutral periodic cell, Sr₄Ti₄O₁₂. It has a cutoff of 600 eV, mostly the GW potentials, a correction for Pulay stress, and 16 k-points, moved a quarter of a step off Γ. The learned potential PET-MAD searched for distortions from 34 shaken starts, in 2 orientations, and PBEsol relaxed its lowest 3 minima and went on from the lowest. Each functional relaxed the atoms and the lattice itself, and went on downhill wherever a vibration at Γ was unstable, alone or with a strain, whose stiffness was taken from the learned potential. So only distortions with this cell's period were tried. The film is a bulk cell with no surfaces, which can stretch and shear out of its plane. Its strain is counted from the stress-free cell's lattice in the same functional, made cubic at its own volume, and is positive in tension. Force constants are by central differences: along all 57 directions in PBEsol, and along the soft and polar ones (10 in r²SCAN+rVV10 and 11 in the LDA) in the others, with PBEsol's between the rest. Optical permittivities and Born charges are by perturbation theory, which VASP doesn't have for meta-GGAs. So each permittivity that is labelled r²SCAN+rVV10 has that functional's structure and forces, but PBEsol's optical part and Born charges on that structure. For fields of 1 MV/cm, the atoms are relaxed at fixed strain under the field's forces on their zero-field Born charges, with the symmetry that the field leaves. Gaps are on a finer mesh through Γ. A hybrid's is for the r²SCAN+rVV10 structure, as PBEsol's gap there plus the hybrid's change from it on a coarse mesh. The dielectric-dependent hybrid is PBE0 with its share of exact exchange set to 1 over PBEsol's mean optical permittivity there.", "definitions": "Permittivities are relative and at fixed strain, for one domain with classical ions at 0 K, and have no part from moving walls, hopping defects or carriers. a, b and c are the conventional axes of the ideal perovskite structure, as this cell deforms them. Where it shears them, values along a, b and c are along the three perpendicular directions that lie nearest to them. A mean is a third of the trace. A numerical range is for every force constant being 0.1 eV/Å² stiffer or softer, and a permittivity is given as over a value where a direction that carries a dipole is too flat to resolve. The permittivity between two fields is the change in electric displacement over the change in field, each applied to the relaxed cell. An axis's soft mode is the lowest transverse vibration that gives at least a tenth of the ions' permittivity along it, or else the one that gives most. Where several give about a tenth, a slight change in the forces can change which that is. Even with no strain, a film's plane can split equal vibrations, and so their share. A negative frequency is an imaginary one. A polar distortion is one that allows a polarisation which the ions on their ideal sites wouldn't, and may be only a dopant's off-centring. Shifts are from the nearest ideal sites, less the anions' mean shift. Their polarisation has no part from the electrons, and includes that of the atoms that move around a dopant or vacancy, which isn't ferroelectricity. Space groups hold within 0.012 Å, and coordinations are Hoppe's effective ones. A cell's framework is the bonds of the cations on Ti's sites, up to 1.3 times each one's mean length. The cell counts as its phase while it keeps most of the ideal framework's bonds, gains few others, and keeps roughly its shape, so it may be tilted, distorted, or rebuilt around a dopant.", "known_errors": ["Against measurements, where the first method is judged by marks that were set beforehand. In these checks alone, a cell with any polar distortion counts as having a 1/ε of 0, since none of the measured crystals is ferroelectric.", "1/ε of titanates and KTaO₃ at room temperature, in r²SCAN+rVV10, PBEsol and the LDA: 5 values are off by a mean 46%, 61% and 32%, or with signs −43%, −61% and −12% (mark 20%). That misses. Scored again afterwards, with each polar cell's own permittivity: 5 values are off by a mean 36%, 42% and 32%, or with signs −33%, −41% and −12%.", "1/ε of rutile, titanates and BaZrO₃ under 50 K, in r²SCAN+rVV10, PBEsol and the LDA: 6 values are off by a mean 32%, 49% and 31%, or with signs −27%, −49% and −2.7% (mark 20%). That misses.", "1/ε between undoped oxides or their axes, in r²SCAN+rVV10, PBEsol and the LDA: 20 changes are off by 23%, 24% and 26% of their mean size (mark 50%); the sign is right in 20, 20 and 20 of 20 (mark 80%). That passes. Scored again afterwards, with each polar cell's own permittivity: 20 changes are off by 24%, 26% and 26% of their mean size; the sign is right in 20, 19 and 20 of 20.", "Whether a crystal, alloy or strained film is ferroelectric when cold, in r²SCAN+rVV10, PBEsol and the LDA: it's right in 17, 15 and 17 of 19 (mark 80%). That passes.", "Anatase's soft mode under strain, with no measurement on strained rutile, in r²SCAN+rVV10, PBEsol and the LDA: 3 changes are off by 113%, 121% and 62% of their mean size (mark 50%); the sign is right in 3, 3 and 3 of 3 (mark 100%). That misses.", "SrTiO₃'s permittivity between ±1 MV/cm at room temperature, from a fit that is probably extrapolated, and which of two directions in rutile a field lowers more, in r²SCAN+rVV10, PBEsol and the LDA: 1 value is off by 39%, 54% and 17%, or with signs 39%, 54% and 17% (mark 30%); the sign is right in 1, 1 and 1 of 1 (mark 100%). That misses.", "Undoped oxides' soft modes at room temperature, in r²SCAN+rVV10, PBEsol and the LDA: 11 values are off by a mean 17%, 27% and 15%, or with signs −14%, −27% and −9% (mark 15%). That misses.", "Lattice constants from rutile to RuO₂, IrO₂ and SnO₂, in r²SCAN+rVV10, PBEsol and the LDA: 6 changes are off by 10%, 17% and 16% of their mean size (mark 20%); the sign is right in 6, 6 and 6 of 6 (mark 100%). That passes.", "Undoped oxides' lattice constants at room temperature, in r²SCAN+rVV10, PBEsol and the LDA: 12 values are off by a mean 0.2%, 0.3% and 1.2%, or with signs −0.2%, −0.3% and −1.2% (mark 0.5%). That passes.", "Undoped oxides' optical permittivity, which for the first method is PBEsol's on its structure, in r²SCAN+rVV10, PBEsol and the LDA: 7 values are off by a mean 15%, 16% and 15%, or with signs 15%, 16% and 15% (mark 10%). That misses.", "Undoped oxides' gaps, mostly optical ones, in HSE06, the dielectric-dependent hybrid, r²SCAN+rVV10, PBEsol and the LDA: 18 values are off by a mean 8%, 6%, 29%, 42% and 40%, or with signs −2.6%, 3.0%, −29%, −42% and −40% (mark 10%); 11 changes are off by 38%, 20%, 38%, 48% and 43% of their mean size (mark 50%); the sign is right in 10, 11, 10, 9 and 10 of 11 (mark 80%). That passes.", "Undoped SrTiO₃ is slightly ferroelectric here in r²SCAN+rVV10 and PBEsol, but not in the LDA, so a change that undoes this can raise its permittivity. The real crystal isn't polar even when cold, because of its ions' quantum motion, which is left out here.", "A ferroelectric cell's permittivity is that of one frozen domain. So a dopant or strain that makes it more polar can lower it here, and yet raise it at room temperature, by bringing the Curie point nearer. No such permittivity has a check against measurements.", "A finer k-mesh moved a soft mode's force constant by up to 0.1 eV/Å² in rutile, anatase and SrTiO₃, which is about 3% of a permittivity of 100, and 30% of one of 1,000. Equivalent axes can differ by as much. Four cases were repeated whole on finer meshes, which moved their gaps by under 1%.", "In the first 63 repeats in Quantum ESPRESSO, with other potentials, PBEsol's 1/ε differed by a median 3%. Soft crystals differed more: KTaO₃'s permittivity was about 330 here and 2,500 there, and BaO's 109 and 75.", "The learned potential slightly favours polar forms. Of the first 135 cells that were searched again from another seed, two ended lower, by 1 and 4 meV per formula unit. "], "doubts": ["Some of these results are doubtful; see the notes after them."], "static_permittivity_normal_to_the_film": {"r²SCAN+rVV10": 468, "PBEsol": 880}, "static_permittivity_along_a_b_c": {"r²SCAN+rVV10": [277, 277, 468], "PBEsol": [245, 245, 880]}, "principal_static_permittivities": {"r²SCAN+rVV10": [129, 426, 468], "PBEsol": [100, 389, 880]}, "optical_permittivity_along_a_b_c": {"PBEsol on the r²SCAN+rVV10 structure": [6.12, 6.12, 6.27], "PBEsol": [6.05, 6.05, 6.23]}, "normal to the film": {"permittivity_between_fields_of_±1_MV_per_cm": {"r²SCAN+rVV10": 192, "PBEsol": 203}, "polarisation_gained_in_each_field_uC_per_cm2": {"r²SCAN+rVV10": [16.89, 16.89], "PBEsol": [17.89, 17.89]}, "energy_stored_in_each_field_J_per_cm3": {"r²SCAN+rVV10": [6.04, 6.04], "PBEsol": [5.77, 5.77]}}, "soft_mode_along_a_b_c_per_cm": {"r²SCAN+rVV10": [22, 22, 41], "PBEsol": [23, 23, 28]}, "its_share_of_the_ions'_permittivity": {"r²SCAN+rVV10": [0.46, 0.46, 0.21], "PBEsol": [0.56, 0.56, 0.63]}, "the_cell's_lowest_and_highest_optical_vibration_per_cm": {"PBEsol": [23, 818]}, "gap_eV": {"r²SCAN+rVV10": 2.43, "PBEsol": 2.1, "HSE06": 3.55, "dielectric-dependent hybrid": 3.49}, "dielectric-dependent_hybrid's_share_of_exact_exchange": 0.162, "space_group": {"r²SCAN+rVV10": "Ima2, with a polar distortion", "PBEsol": "Ima2, with a polar distortion", "LDA": "Ima2, with a polar distortion"}, "a_b_c_A": {"r²SCAN+rVV10": [3.917, 3.917, 3.88], "PBEsol": [3.912, 3.912, 3.87]}, "angles_deg": {"r²SCAN+rVV10": [90.0, 90.0, 90.0], "PBEsol": [90.0, 90.0, 90.0]}, "volume_per_formula_unit_A3": {"r²SCAN+rVV10": 59.53, "PBEsol": 59.23}, "polarisation_of_the_ions'_shifts_by_formal_charges_uC_per_cm2": {"r²SCAN+rVV10": 12.8, "PBEsol": 15.5}, "as_a_film": {"normal_along_a_b_c": [0.0, 0.0, 1.0], "energy_over_the_stress-free_cell_meV_per_formula_unit": {"r²SCAN+rVV10": 1.9, "PBEsol": 1.4}}, "what_explains_them_in_r²SCAN+rVV10": {"by_element": {"Sr": {"shortest_bond_A": 2.633, "coordination": 11.6, "largest_shift_A": 0.07}, "Ti": {"shortest_bond_A": 1.9, "coordination": 5.9, "largest_shift_A": 0.09}, "O": {"largest_shift_A": 0.14}}, "framework's_bonds": {"ideal": 24, "lost": 0, "new": 0}, "valence_edge": {"elements'_shares": {"O": 0.98}}, "conduction_edge": {"elements'_shares": {"Ti": 0.94}}}, "changes": {"from": "perovskite SrTiO₃, as a (001) film at 0% biaxial strain", "1000 over the static permittivity normal to the film": {"r²SCAN+rVV10": 0.5, "PBEsol": -2.5, "methods_agree_on_the_sign": "no"}, "the permittivity between fields of ±1 MV/cm normal to the film": {"r²SCAN+rVV10": -55.0, "PBEsol": -55.0, "methods_agree_on_the_sign": "yes"}, "the gap, in eV": {"r²SCAN+rVV10": 0.03, "PBEsol": -0.02, "HSE06": 0.04, "dielectric-dependent hybrid": 0.05, "methods_agree_on_the_sign": "too close to tell"}}, "r²SCAN+rVV10_structure": {"cell_A": [[3.917, 3.917, 0.0], [3.917, -3.917, 0.0], [0.0, 0.0, -7.76]], "fractional_positions": {"Sr": "0.9999 0.9936 0.5000; 0.0001 0.9936 0.0000; 0.5001 0.4936 0.5000; 0.4999 0.4936 0.0000", "Ti": "0.0000 0.4899 0.7500; 0.0000 0.4899 0.2500; 0.5000 0.9899 0.7500; 0.5000 0.9899 0.2500", "O": "0.9754 0.5062 0.5000; 0.0246 0.5062 0.0000; 0.2494 0.2551 0.7376; 0.5246 0.0062 0.5000; 0.2494 0.2551 0.2624; 0.4754 0.0062 0.0000; 0.2506 0.7551 0.7376; 0.2506 0.7551 0.2624; 0.7506 0.2551 0.7624; 0.7494 0.7551 0.7624; 0.7506 0.2551 0.2376; 0.7494 0.7551 0.2376"}}, "notes_on_the_results": {"doubts": ["In r²SCAN+rVV10, PBEsol and the LDA a vibration that carries a dipole is so soft that the static permittivity normal to the film is uncertain by more than 20%.", "In r²SCAN+rVV10, PBEsol and the LDA the cell is polar, so its permittivity may be a frozen ferroelectric's, and far from that at room temperature.", "In r²SCAN+rVV10, PBEsol and the LDA a vibration is so flat that the space group, and the directions of any tilts or polarisation, aren't settled."]}, "run_times": ["a search with the learned potential PET-MAD, 2 runs (20 atoms): 65 to 157 s each on 16 vCPUs (AMD EPYC, Intel Xeon).", "PBEsol relaxation in VASP, 6 runs (20 atoms): 125 to 732 s each on 16 vCPUs (AMD EPYC).", "PBEsol forces on displaced atoms in VASP, 4 runs (20 atoms): 598 to 1,289 s each on 16 vCPUs (AMD EPYC).", "r²SCAN+rVV10 relaxation in VASP, 3 runs (20 atoms): 293 to 1,237 s each on 16 vCPUs (AMD EPYC).", "PBEsol permittivity and Born charges by perturbation theory in VASP, 3 runs (20 atoms): 493 to 1,308 s each on 16 vCPUs (AMD EPYC, Intel Xeon).", "r²SCAN+rVV10 forces on displaced atoms in VASP, 5 runs (20 atoms): 593 to 840 s each on 16 vCPUs (AMD EPYC, Intel Xeon).", "r²SCAN+rVV10 relaxation under constant forces in VASP, 2 runs (20 atoms): 660 to 1,241 s each on 16 vCPUs (AMD EPYC).", "r²SCAN+rVV10 levels on a fine mesh in VASP (20 atoms): 762 s on 16 vCPUs (AMD EPYC).", "PBEsol relaxation under constant forces in VASP (20 atoms): 349 s on 16 vCPUs (AMD EPYC).", "PBEsol levels on a fine mesh in VASP, 3 runs (20 atoms): 146 to 176 s each on 16 vCPUs (AMD EPYC, Intel Xeon).", "LDA relaxation in VASP, 2 runs (20 atoms): 271 to 856 s each on 16 vCPUs (AMD EPYC).", "LDA forces on displaced atoms in VASP, 4 runs (20 atoms): 118 to 631 s each on 16 vCPUs (AMD EPYC).", "LDA permittivity and Born charges by perturbation theory in VASP (20 atoms): 675 s on 16 vCPUs (AMD EPYC).", "LDA relaxation under constant forces in VASP (20 atoms): 356 s on 16 vCPUs (AMD EPYC).", "LDA levels on a fine mesh in VASP (20 atoms): 227 s on 16 vCPUs (AMD EPYC).", "HSE06 single point in VASP, 2 runs (20 atoms): 371 to 377 s each on 32 vCPUs (AMD EPYC, Intel Xeon).", "dielectric-dependent hybrid single point in VASP (20 atoms): 345 s on 32 vCPUs (AMD EPYC)."]}